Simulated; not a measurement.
{"formula": "CaZnO2", "space_group": "Pna2_1", "property": "point defect", "of": {"defect": "O vacancy", "site": ["O", "4a", 0.1031, 0.1405, 0.4508]}, "method": {"name": "HSE06 supercell at one k-point, with the atoms held where r²SCAN left them after a search in PBEsol, and corrected for its size", "program": "VASP 6.6.1, with our DFT code for the band gap and the permittivities, and pydefect 0.10.1 for the correction", "known_error": "Seven anion vacancies' levels were 0.5 eV from measured ones on average."}, "notes": ["The remaining notes are on the crystal's structure and ground state.", "The gap in r²SCAN is typically 20 to 30% too narrow, by our tests."], "caution": "Some of these results are doubtful; see the notes after them.", "values": {"host_band_gap_eV": 3.84, "stable_charges": [2, 1, 0], "further_charges_may_be_stable": true, "transition_levels": [{"charges": "+2/+1", "above_valence_band_eV": 2.14, "below_conduction_band_eV": 1.7}, {"charges": "+1/0", "above_valence_band_eV": 2.35, "below_conduction_band_eV": 1.49}]}, "structure": {"cell": {"a": 6.136, "b": 7.158, "c": 5.151}, "sites": [["Ca", "4a", 0.1047, 0.1218, 0], ["Zn", "4a", 0.0729, 0.6293, 0.019], ["O", "4a", 0.047, 0.6073, 0.4016], ["O", "4a", 0.1031, 0.1405, 0.4508]], "relaxed_in": "r²SCAN", "starting_structure": "a calculated one from the Alexandria database"}, "ground_state": {"method": "r²SCAN", "program": "our DFT code", "energy_above_hull_meV_per_atom": 91, "magnetic_order": "none"}, "notes_on_the_results": {"notes": ["Charges from +2 to 0 were calculated, in a supercell of 64 atoms whose images lie 10.3 Å apart. There, at one mean-value k-point, away from Γ, VASP relaxed seven defect structures with PBEsol, and then, with r²SCAN, the best at each charge that the defect held. A relaxation stops, often at its first step in the second functional, once it is predicted to gain under 4 meV more in the first or 8 meV in the second, and that gain is counted. One that runs out of steps may have up to 50 meV left. The size correction (after Kumagai and Oba) uses a static permittivity of 7.2 to 11.1 by axis. Of two sites it is on the one that is lowest at a charge of +2, by 0.08 eV in PBEsol. Its other charges were started only there, and on another site its levels may differ.", "VASP then ran HSE06 on three of the defect's structures and on the perfect cell, with the atoms held. Those are the states that were stable in r²SCAN or might become so, and the hybrid hasn't tested any other charge. The valence-band top is the perfect cell's highest level, moved by r²SCAN's step from its k-point to the true top, and the gap of 3.8 eV is HSE06's by our DFT code.", "As the Fermi level rises through the gap, the defect's charge goes from +2 to +1, then 0. (+2/+1) lies 2.14 eV above the valence-band top and 1.70 eV below the conduction-band bottom. (+1/0) lies 2.35 eV above the valence-band top and 1.49 eV below the conduction-band bottom. No negative state was found to be stable in the gap.", "Counting from the valence-band top, the study from r²SCAN's energies, in the same gap, has (+2/+1) at 2.10 eV; (+1/0) at 2.29 eV.", "At a charge of +2, its 2 nearest Zn (at first 2.01 Å away) move about 0.5 Å outwards, and its 2 nearest Ca (at first 2.28 to 2.33 Å away) move by 0.1 to 0.3 Å outwards. At a charge of +1, with one unpaired electron and 46% of the atoms' spin on two Zn and two O, its 2 nearest Zn (at first 2.01 Å away) move about 0.15 Å outwards, and its 2 nearest Ca (at first 2.28 to 2.33 Å away) move by up to 0.2 Å outwards. At a charge of 0, its 2 nearest Zn (at first 2.01 Å away) move about 0.3 Å inwards, and its 2 nearest Ca (at first 2.28 to 2.33 Å away) move by up to 0.2 Å outwards.", "No run was made at a negative charge, since the search stops where PBEsol shows no level of the defect's own for more electrons, so such a state isn't ruled out.", "The charge +1 is stable by only 0.10 eV, which is within this method's error, so it may not be stable at all. HSE06 often makes so wide a gap too narrow, by a few tenths of an eV or, in the widest, by over 2 eV, so levels may lie further from one edge or both than is given, and one just inside the true gap may be missed.", "The remaining notes are on the crystal's structure and ground state.", "Another structure of this formula, one built by analogy with a form of SrZnO₂, in space group Pnma, lies 57 meV per atom below the crystal."]}, "run_times": {"this_property": ["Our DFT code, r²SCAN single point (16 atoms, 48 k-points): 12 s on 4 vCPUs (AMD EPYC).", "Our DFT code, HSE06 single point with band energies (16 atoms, 54 k-points, bands at 1 k-point): 81 s on 16 vCPUs (AMD EPYC).", "Our DFT code, r²SCAN single point with band energies (16 atoms, 96 k-points, bands at 4 k-points): 17 s on 4 vCPUs (AMD EPYC).", "Our DFT code, r²SCAN DFPT Γ-point phonons, permittivity and Born charges with their ground state (16 atoms, 72 k-points, further k-points of its own for the field's response): 51 s on 16 vCPUs (AMD EPYC).", "pydefect, finite-size charge corrections, 9 runs: 1 to 2 s each on 4 vCPUs (AMD EPYC), summing to 17 s.", "Its runs, timed or not, include those on the perfect crystal, and the semilocal search for the defect's structures."]}}